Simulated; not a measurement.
{"formula": "MgTa2Ir2", "space_group": "P4/mbm", "property": "Bader charges", "method": {"name": "r²SCAN, with Bader's analysis of the density", "program": "our DFT code", "known_error": "In our tests on over 100 crystals, our DFT code's and VASP's mean charges of an element differed by 0.01 e in the median, and by about 0.3 e at most, in perchlorates, where our DFT code's match a calculation with all the electrons."}, "notes": ["A Bader charge is not an oxidation state: in a salt it's usually smaller, and in an alloy it also counts how the atoms share the space.", "Our own script averages the atoms' charges, and gives any maximum of the density on a bond between two like atoms of a non-metal or metalloid to those atoms.", "Electrons between the atoms, as in an electride, count as an atom's unless the density has a maximum there.", "The values leave out spin–orbit coupling."], "values": {"mean_charges_e": {"Mg": 1.5, "Ta": 1.26, "Ir": -1.97}, "mean_basin_volumes_Å3": {"Mg": 6.6, "Ta": 15.2, "Ir": 24.3}, "electrons_outside_the_atoms_per_formula_unit": 0.08}, "structure": {"cell": {"a": 7.643, "c": 2.956}, "sites": [["Mg", "2a", 0, 0, 0], ["Ta", "4h", 0.1624, 0.6624, 0.5], ["Ir", "4g", 0.3679, 0.8679, 0]], "relaxed_in": "r²SCAN", "starting_structure": "a calculated one from the Alexandria database"}, "ground_state": {"method": "r²SCAN", "program": "our DFT code", "energy_above_hull_meV_per_atom": 120, "magnetic_order": "none"}, "notes_on_the_results": {"notes": ["The density has maxima away from the nuclei, whose 0.08 electrons per formula unit belong to no atom."]}, "run_times": {"this_property": ["Our DFT code, r²SCAN single point with Bader charges (10 atoms, 500 k-points): 29 s on 4 vCPUs (AMD EPYC)."]}}